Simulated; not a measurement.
{"formula": "Sr3Y3ScS8", "space_group": "R-3m", "property": "Bader charges", "method": {"name": "r²SCAN, with Bader's analysis of the density", "program": "our DFT code", "known_error": "In our tests on over 100 crystals, our DFT code's and VASP's mean charges of an element differed by 0.01 e in the median, and by about 0.3 e at most, in perchlorates, where our DFT code's match a calculation with all the electrons."}, "notes": ["Sites are numbered by element in the order of the structure's list, and are given only where an element's atoms differ by 0.05 e or more.", "A Bader charge is not an oxidation state: in a salt it's usually smaller, and in an alloy it also counts how the atoms share the space.", "Our own script averages the atoms' charges, and gives any maximum of the density on a bond between two like atoms of a non-metal or metalloid to those atoms.", "Electrons between the atoms, as in an electride, count as an atom's unless the density has a maximum there."], "values": {"mean_charges_e": {"Sr": 1.46, "Y": 1.92, "Sc": 1.83, "S": -1.5}, "charges_of_unlike_sites_e": {"S1": -1.57, "S2": -1.47}, "mean_basin_volumes_Å3": {"Sr": 18.7, "Y": 15.1, "Sc": 10.7, "S": 32.1}}, "structure": {"cell": {"a": 7.925, "c": 20.483}, "sites": [["Sr", "9d", 0.5, 0, 0.5], ["Y", "9e", 0.5, 0, 0], ["Sc", "3a", 0, 0, 0], ["S", "6c", 0, 0, 0.2567], ["S", "18h", 0.1606, 0.8394, 0.0726]], "relaxed_in": "r²SCAN", "starting_structure": "a calculated one from the Alexandria database"}, "ground_state": {"method": "r²SCAN", "program": "our DFT code", "energy_above_hull_meV_per_atom": 34, "magnetic_order": "none"}, "notes_on_the_results": {"notes": ["The remaining notes are on the crystal's structure and ground state.", "The ground state's Fermi level lies about 0.9 eV above a gap of about 2.0 eV, with 2 electrons between them for every 15 atoms."]}, "run_times": {"this_property": ["Our DFT code, r²SCAN single point with Bader charges (15 atoms, 320 k-points): 12 s on 16 vCPUs (Intel Xeon)."]}}